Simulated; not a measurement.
{"formula": "ErSeI", "space_group": "Pmmn", "property": "Seebeck coefficient against doping and temperature", "of": {"carriers": "electrons"}, "method": {"name": "Boltzmann equation at a constant relaxation time, on HSE06's bands without spin–orbit coupling, as our own script fitted them to its levels and r²SCAN's", "program": "Our DFT code and BoltzTraP2 26.3.1", "known_error": "In our only tests with gaps over 1 eV in r²SCAN, on three oxides and TiCoSb, whose gaps reach 2.2 eV, it fell short of all 14 measured coefficients, typically by a third. Those tests were with spin–orbit coupling."}, "notes": ["BoltzTraP2 interpolated the bands from 379 k-points that symmetry leaves distinct, and misses further points near the edges by about 2 meV.", "Each mass is that of one parabolic band with as many electrons and the same conductivity or Seebeck coefficient.", "The values without an axis are for grains of all orientations side by side.", "While one sign of carrier conducts, the coefficient depends on how the relaxation time changes with energy, and not on its length. The second set of values has scattering in proportion to the density of states, which in doped crystals missed measurements by more, nearly always falling short, and sometimes had the wrong sign.", "Doping only moves the Fermi level in the static crystal's bands, which is crude at 10²¹ per cm³. Phonon drag and polarons are left out, and whether the crystal can be so doped or so heated isn't calculated.", "The remaining notes are on the crystal's structure and ground state.", "Er is calculated as trivalent, with its 4f electrons held in the core, so their moment and levels are left out. Its PAW file is pslibrary's, regenerated with an added f projector that was set by agreement with VASP.", "The gap in r²SCAN+rVV10 is usually too narrow, but the 4f levels that are left out, above all Pr's and Tb's, can really lie inside a wide gap, and make the real one narrower still.", "With spin–orbit coupling a gap in r²SCAN+rVV10 is usually too narrow, so it needn't be nearer the real one than the gap without.", "The ground state's values with spin–orbit coupling are our DFT code's without it, plus the changes that VASP finds in r²SCAN, since our DFT code can't add it with our PAW files that hold 4f electrons in the core."], "caution": "Some of these results are doubtful; see the notes after them.", "values": {"net_doping_per_cm3": [1e+18, 1e+19, 1e+20, 1e+21], "seebeck_coefficient_microvolt_per_K": {"300 K": [-565, -372, -206, -82], "600 K": [-698, -500, -308, -137], "900 K": [-754, -556, -359, -172]}, "seebeck_coefficient_with_scattering_by_density_of_states_microvolt_per_K": {"300 K": [-421, -230, -86, -61], "600 K": [-583, -387, -209, -110], "900 K": [-678, -481, -292, -147]}, "seebeck_coefficient_by_axis_microvolt_per_K": {"a": {"300 K": [-549, -356, -192, -76], "600 K": [-684, -486, -295, -130], "900 K": [-742, -544, -348, -165]}, "b": {"300 K": [-622, -428, -252, -103], "600 K": [-742, -544, -348, -159], "900 K": [-786, -587, -389, -192]}, "c": {"300 K": [-548, -354, -183, -38], "600 K": [-648, -450, -256, -75], "900 K": [-689, -491, -293, -100]}}, "conductivity_over_relaxation_time_1e18_per_ohm_m_s": {"300 K": [0.035, 0.34, 3.1, 26], "600 K": [0.029, 0.29, 2.8, 26], "900 K": [0.027, 0.27, 2.7, 26]}, "conductivity_over_relaxation_time_by_axis_1e18_per_ohm_m_s": {"a": {"300 K": [0.061, 0.6, 5.2, 37], "600 K": [0.044, 0.44, 4.3, 37], "900 K": [0.039, 0.39, 3.9, 36]}, "b": {"300 K": [0.023, 0.23, 2.5, 32], "600 K": [0.029, 0.29, 3.0, 34], "900 K": [0.033, 0.33, 3.3, 36]}, "c": {"300 K": [0.02, 0.2, 1.7, 9.4], "600 K": [0.013, 0.13, 1.2, 7.7], "900 K": [0.0091, 0.09, 0.87, 6.3]}}, "fermi_level_above_the_conduction_band_bottom_eV": {"300 K": [-0.09, -0.03, 0.04, 0.16], "600 K": [-0.26, -0.14, -0.02, 0.15], "900 K": [-0.46, -0.28, -0.1, 0.12]}, "conductivity_mass_in_electron_masses": {"300 K": [0.81, 0.82, 0.9, 1.1], "600 K": [0.98, 0.98, 1.0, 1.1], "900 K": [1.0, 1.0, 1.0, 1.1]}, "seebeck_mass_in_electron_masses": {"300 K": [1.7, 1.8, 2.2, 2.9], "600 K": [2.4, 2.5, 2.5, 2.7], "900 K": [2.5, 2.5, 2.5, 2.5]}, "highest_power_factor_over_relaxation_time_1e10_W_per_m_K2_s": {"300 K": 18, "600 K": 49, "900 K": 77}, "doping_at_that_power_factor_per_cm3": {"300 K": 6e+20, "600 K": 1e+21, "900 K": 1e+21}, "seebeck_coefficient_at_that_power_factor_microvolt_per_K": {"300 K": -104, "600 K": -140, "900 K": -172}, "gap_of_these_bands_eV": 2.99}, "structure": {"origin_choice": 2, "cell": {"a": 4.162, "b": 5.569, "c": 8.831}, "sites": [["Er", "2a", 0.25, 0.25, 0.1246], ["Se", "2b", 0.25, 0.75, 0.0919], ["I", "2b", 0.25, 0.75, 0.6314]], "relaxed_in": "r²SCAN+rVV10", "starting_structure": "a calculated one from the Materials Project"}, "ground_state": {"method": "r²SCAN+rVV10", "program": "our DFT code", "energy_above_hull_meV_per_atom": 0, "magnetic_order_without_4f_moments": "none"}, "notes_on_the_results": {"notes": ["The bands are r²SCAN's, corrected by a fit to HSE06's own levels at 62 k-points. Near the edges the fit misses a point that is left out of it by about 3 meV, on average.", "The bands have a gap of 2.99 eV, against a gap of 2.55 eV in r²SCAN. The 4f electrons of Er are held in the core. That leaves out their moments, which would scatter the carriers, and their levels, which may lie in the gap and trap them.", "Within 0.3 eV of their bottom, the conduction bands have minima at Γ (one valley) and at a point near k = (0.45, 0.01, 0) (2 valleys, 0.05 eV higher). Here k is in the reciprocal axes of the conventional cell. Valleys with a barrier of under 15 meV between them count as one.", "These bands leave out spin–orbit coupling, which our DFT code can't give with the PAW files that we made to hold 4f in the core. It would change the coefficient wherever it splits or moves a band's edge. In VASP's r²SCAN, the bands have a gap of 2.33 eV with it, and a gap of 2.56 eV without.", "The highest power factor is sought among the dopings of 10¹⁷ to 10²¹ per cm³ that give the coefficient the carriers' own sign, and leave the Fermi level within 0.5 eV of the gap. At 900 K it is still rising at one of those limits.", "The remaining notes are on the crystal's structure and ground state.", "The ground state's band edges weren't searched for again with spin–orbit coupling, so its gap with that may be too wide."]}, "run_times": {"this_property": ["Our DFT code, r²SCAN single point, 2 runs (6 atoms): 8 s (48 k-points) and 8 s (180 k-points) on 4 vCPUs (AMD EPYC).", "Our DFT code, r²SCAN single point with band energies, 8 runs (6 atoms, 48 k-points): from 6 s (bands at 11 k-points) to 14 s (bands at 175 k-points) on 4 vCPUs, summing to 69 s.", "Our DFT code, r²SCAN single point with band energies (6 atoms, 48 k-points, bands at 194 k-points): 6 s on 16 vCPUs (AMD EPYC).", "Gaussian-process model of a hybrid's correction to the bands, 3 runs: 2 s each on 4 vCPUs (Intel Xeon), summing to 6 s.", "Our DFT code, HSE06 single point with band energies, 2 runs (6 atoms, 32 k-points, light settings): 2.0 min (bands at 20 k-points) and 2.1 min (bands at 28 k-points) on 16 vCPUs (AMD EPYC).", "BoltzTraP2, band interpolation and Boltzmann transport (6 atoms, 9 bands, 379 irreducible k-points): 12 s on 4 vCPUs (Intel Xeon).", "BoltzTraP2, band interpolation and search for valleys (6 atoms, 9 bands, 379 irreducible k-points): 10 s on 4 vCPUs (Intel Xeon).", "Together these used 75 vCPU-minutes."]}}